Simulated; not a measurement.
{"formula": "BaSrTeSe", "space_group": "R3m", "property": "surface energy and band edges", "of": {"face": "(2 1 -3 4)", "terminations": ["BaSrTeSe, with BaSrTeSe at 1.48 Å beneath it as cut", "BaSrTeSe, with BaSrTeSe at 1.48 Å beneath it as cut"]}, "method": {"name": "r²SCAN+rVV10 on a slab, with HSE06 for the band edges that are marked so", "program": "dft", "known_error": "In our tests on ten faces, ionisation energies were on average 0.4 eV off in HSE06 and 0.8 in r²SCAN, and up to 1.1 and 1.7 too low (MgO), and seven faces' affinities 0.3 and 0.4 eV off on average, and up to 0.9 and 1.2; the surface energy is untested."}, "notes": ["The cut breaks 3.0 Ba–Se (3.30 Å), 3.0 Ba–Te (3.45 Å), 3.0 Sr–Se (3.20 Å) and 3.0 Sr–Te (3.32 Å) bonds per nm², for the two new faces together.", "The slab's two sides end in the same planes, but their atoms may lie differently, so its energy and stress are their means, and any pair of numbers has one for each.", "The slab is bare and stoichiometric. A learned potential (PET-OMat) chose its cut and starting positions, from which r²SCAN+rVV10 relaxed it, with its middle held. A reconstruction may have been missed.", "The remaining notes are on the crystal's structure and ground state.", "The gap in r²SCAN+rVV10 is typically 20 to 30% too narrow, by our tests.", "With spin–orbit coupling a gap in r²SCAN+rVV10 is usually too narrow, so it needn't be nearer the real one than the gap without."], "values": {"mean_surface_energy_J_per_m2": 0.62, "ionisation_energy_eV": [4.5, 4.54], "electron_affinity_eV": [2.5, 2.54], "ionisation_energy_hse06_eV": [4.72, 4.76], "electron_affinity_hse06_eV": [2.31, 2.35], "mean_tensile_surface_stress_averaged_over_directions_N_per_m": 0.4, "outer_atoms_move_out_from_slab_middle_A": [{"Ba": -0.03, "Se": -0.13, "Sr": -0.23, "Te": 0.17}, {"Ba": -0.01, "Se": -0.12, "Sr": -0.24, "Te": 0.16}]}, "structure": {"cell": {"a": 4.682, "c": 23.055}, "sites": [["Ba", "3a", 0, 0, 0], ["Sr", "3a", 0, 0, 0.49], ["Te", "3a", 0, 0, 0.2403], ["Se", "3a", 0, 0, 0.7489]], "relaxed_in": "r²SCAN+rVV10", "starting_structure": "a calculated one from the Alexandria database", "slab": {"atoms": 44, "thickness_A": 16.3, "surface_cell": {"a": 8.15, "b": 12.39, "gamma": 77.5}}}, "ground_state": {"method": "r²SCAN+rVV10", "program": "dft", "energy_above_hull_meV_per_atom": 40, "magnetic_order": "none"}, "notes_on_the_results": {"notes": ["The values leave out spin–orbit coupling, which takes the crystal's gap from 2.00 to 1.77 eV, and can move both band edges."]}, "run_times": {"this_property": ["The learned potential PET-OMat, first guess at the structure, which DFT may not use (4 atoms): 10 s on 4 vCPUs (AMD EPYC).", "The learned potential PET-OMat, screening and relaxations of candidate slabs, 3 runs (at most 128 atoms): from 26 s (1 face) to 2.6 min (13 faces) on 16 vCPUs (AMD EPYC), summing to 4.1 min.", "r²SCAN+rVV10 single point, 15 runs (cell with vacuum): from 47 s (20 atoms, 15 k-points) to 5.0 min (48 atoms, 9 k-points) on 16 vCPUs, summing to 31 min.", "r²SCAN+rVV10 single point, 4 runs: from 20 s (4 atoms, 120 k-points) to 79 s (20 atoms, 6 k-points, cell with vacuum) on 4 vCPUs (Intel Xeon), summing to 2.7 min.", "r²SCAN+rVV10 relaxation in a fixed cell, 8 runs (cell with vacuum): from 2.3 min (20 atoms, 8 k-points, 4 steps) to 8.1 min (48 atoms, 4 k-points, 4 steps) on 16 vCPUs, summing to 43 min.", "r²SCAN+rVV10 single point with band energies, 4 runs (cell with vacuum): from 3.1 min (28 atoms, 15 k-points, bands at 18 k-points) to 13 min (48 atoms, 9 k-points, bands at 17 k-points) on 16 vCPUs, summing to 36 min.", "r²SCAN+rVV10 single point with band energies, 2 runs (4 atoms, bands at 1 k-point): 11 s (64 k-points) and 11 s (49 k-points) on 4 vCPUs (Intel Xeon).", "HSE06 single point, 5 runs: from 17 s (4 atoms, 64 k-points) to 22 min (32 atoms, 4 k-points, cell with vacuum) on 16 vCPUs, summing to 56 min.", "Together these used 45 vCPU-hours.", "These runs were for 4 cuts of its faces together."]}}